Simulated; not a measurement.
{"material": "Sc₅Sn₃ on Ge(001)", "family": "metallic compounds on silicon and germanium", "design": {"semiconductor": "Ge", "face": "(001)", "contact": "Sc5Sn3"}, "name": "Sc₅Sn₃ on Ge(001)", "semiconductor": "Ge", "semiconductor_face": "(001)", "contact": "Sc5Sn3", "contact_structure": "relaxed from COD 8104090", "contact_space_group": "P6_3/mcm", "spin": "none, so any magnetic order is left out", "terminating_element": null, "segregated_element": null, "method": "Periodic cells of alternating semiconductor and contact, each with two interfaces and its own orientation of the contact, which takes the strain. The learned potential PET-MAD chose each cell's endings and arrangement. Our DFT code then relaxed all but the semiconductor's middle in r²SCAN (PAW, 480 eV). A barrier joins r²SCAN's Fermi level to the bulk's HSE06 band edges through the electrostatic potential in that middle, with spin–orbit coupling in the valence edge. It and the interface energy are means of the cell's two interfaces. The interface energy is against the bulk semiconductor and the strained contact, whose strain energy is the learned potential's, at the chemical potentials given, which are in the middle of any range that is left free, and against the pure element for any added atoms. That with no reservoir has each cell at the potentials that favour it least, of those that the two crystals allow. A relaxation has settled once its forces are under 0.12 eV/Å and the next step promises under 0.03 eV, or once they are under 0.35 eV/Å and two steps have gained under 0.03 eV.", "check_against_measurements": {"summary": "This method failed its comparison with measurements on such contacts. Against published barriers of 12 compound contacts on Si and Ge, half of them sputtered nitrides and most with one reading, it was 0.30 eV off (root mean square). The difference between two contacts was 0.36 eV off, which is worse than the 0.26 eV of predicting none, and had the right sign in only 7 of 18 pairs that differ by 0.2 eV or more. Three of the nitrides, including the worst miss, had an amorphous layer at the interface, which the calculation lacks, but it fails without them too. SiGe and interface energies are unchecked. So these values are this method's, and aren't known to be a real contact's.", "properties": {}}, "known_limit": "In the comparison with measurements, six of the seven contacts on Ge whose electron barriers were calculated under 0.35 eV measure 0.49 to 0.60 eV. So a low calculated electron barrier on Ge, or a high one for holes, is probably not a real contact's.", "notes": ["every interface is clean and at 0 K; the search lets the outer 3 to 4 Å of each crystal mix, which for a reactive metal can take up most or all of the contact, as that may be only 11 Å thick", "the search is short and can miss the lowest arrangement, and the barriers have no image lowering or band bending", "the k-mesh is shifted to leave out the zone's centre, so states at a band's very edge aren't sampled; a negative barrier means that the Fermi level lies in the band, and its size is rough", "VASP supplied the band edges' small steps from the k-mesh to the true extrema, and the spin–orbit shift"], "caution": "Some of these results are doubtful; see the notes after them.", "electron_barrier_eV": 0.31, "hole_barrier_eV": 0.34, "hse06_band_gap_eV": 0.65, "interface_energy_J_per_m2": -0.2, "interface_energy_with_no_reservoir_J_per_m2": 0.64, "values_are": "means over the cells", "cells_without_a_result": 0, "barrier_standard_error_eV": 0.12, "barrier_standard_error_is": "from the difference between a cell's two interfaces", "chemical_potentials_against_the_elements_eV": {"Ge": 0.0, "Sc": -0.66, "Sn": -1.1}, "cells": [{"contact_face": "(10-10)", "contact_strains_percent": [1.1, -6.9], "area_angstrom2": 96.6, "formula": "Ge103Sc41Sn16", "electron_barrier_eV": 0.42, "hole_barrier_eV": 0.24, "interface_energy_J_per_m2": -0.27, "rough_electron_barriers_at_the_semiconductors_upper_and_lower_faces_from_the_field_in_its_middle_eV": [0.18, 0.66], "depth_of_the_deepest_atom_whose_bonding_differs_from_the_bulks_angstrom": 4.4, "k_mesh": [6, 2, 1], "largest_force_eV_per_angstrom": 0.077, "relaxation_settled": true, "thickest_mixed_layer_angstrom": 2.7, "contact_atoms": 57, "contact_atoms_over_3.6_angstrom_from_the_semiconductors": 23, "structure_from_the_learned_potential": {"lattice_angstrom": [[4.013, 4.013, 0.0], [-12.04, 12.04, 0.0], [-1.782, 0.345, 36.89]], "species": ["Sc", "Sn", "Sn", "Sn", "Sn", "Sc", "Sc", "Sc", "Ge", "Ge", "Ge", "Sc", "Ge", "Sc", "Sc", "Sc", "Ge", "Sc", "Sc", "Ge", "Ge", "Ge", "Sc", "Ge", "Ge", "Ge", "Ge", "Ge", "Ge", "Ge", "Ge", "Ge", "Ge", "Ge", "Ge", "Ge", "Ge", "Ge", "Ge", "Ge", "Ge", "Ge", "Ge", "Ge", "Ge", "Ge", "Ge", "Ge", "Ge", "Ge", "Ge", "Ge", "Ge", "Ge", "Ge", "Ge", "Ge", "Ge", "Ge", "Ge", "Ge", "Ge", "Ge", "Ge", "Ge", "Ge", "Ge", "Ge", "Ge", "Ge", "Ge", "Ge", "Ge", "Ge", "Ge", "Ge", "Ge", "Ge", "Ge", "Ge", "Ge", "Ge", "Ge", "Ge", "Ge", "Ge", "Ge", "Ge", "Ge", "Ge", "Ge", "Ge", "Ge", "Ge", "Ge", "Ge", "Ge", "Ge", "Ge", "Ge", "Ge", "Ge", "Ge", "Ge", "Ge", "Ge", "Ge", "Ge", "Ge", "Sc", "Ge", "Ge", "Ge", "Sc", "Sc", "Ge", "Ge", "Ge", "Sc", "Ge", "Ge", "Ge", "Sc", "Sc", "Sc", "Sc", "Sc", "Sc", "Sc", "Sc", "Sn", "Sn", "Sc", "Sn", "Sc", "Sn", "Sc", "Sc", "Sc", "Sc", "Sc", "Sc", "Sc", "Sc", "Sn", "Sn", "Sn", "Sn", "Sn", "Sn", "Sn", "Sn", "Sc", "Sc", "Sc", "Sc", "Sc", "Sc", "Sc", "Sc"], "cartesian_positions_angstrom": [[2.011, 4.612, -15.936], [-5.154, 7.532, -15.855], [-8.066, 14.376, -15.779], [-1.852, 8.246, -15.818], [0.733, 1.838, -15.769], [-3.98, 10.453, -15.8], [-9.222, 11.596, -15.729], [-3.087, 5.309, -15.618], [-6.638, 10.909, -15.35], [-0.463, 5.248, -15.329], [-8.433, 9.066, -15.243], [-11.862, 12.131, -13.529], [-3.478, 7.56, -13.56], [-6.609, 12.992, -13.494], [-1.129, 3.172, -13.494], [-5.739, 9.343, -13.314], [1.233, 4.814, -13.245], [-1.892, 9.892, -13.143], [2.113, 2.152, -13.044], [-4.062, 11.722, -13.035], [-9.18, 11.645, -12.967], [-3.282, 4.851, -12.811], [-0.814, 6.527, -12.699], [-8.112, 9.898, -11.553], [-7.95, 14.695, -11.253], [-0.01, 1.501, -11.238], [-3.955, 9.144, -11.206], [-3.964, 6.54, -10.931], [1.745, 6.092, -10.241], [-1.692, 6.061, -10.018], [-6.058, 9.941, -10.023], [2.022, 2.078, -9.945], [-5.985, 14.04, -9.927], [-2.057, 9.925, -9.806], [-1.969, 4.008, -8.643], [1.932, 4.144, -8.617], [-6.054, 11.986, -8.565], [-9.955, 12.084, -8.532], [-6.117, 7.998, -8.492], [-1.895, 7.926, -8.42], [3.994, 4.059, -7.193], [-0.016, 4.023, -7.133], [-4.013, 8.002, -7.124], [-3.902, 4.031, -7.077], [-8.01, 12.045, -7.072], [-4.081, 12.02, -7.075], [-8.034, 10.028, -5.668], [-8.022, 14.097, -5.705], [-4.008, 6.025, -5.666], [-4.023, 10.003, -5.679], [0.004, 2.018, -5.701], [0.01, 6.019, -5.684], [-2.007, 10.033, -4.257], [-6.02, 10.033, -4.257], [2.007, 6.02, -4.257], [-2.007, 6.02, -4.257], [-6.02, 14.047, -4.257], [2.007, 2.007, -4.257], [-6.02, 8.027, -2.838], [-6.02, 12.04, -2.838], [-2.007, 4.013, -2.838], [-2.007, 8.027, -2.838], [-10.033, 12.04, -2.838], [2.007, 4.013, -2.838], [0.0, 8.027, -1.419], [-4.013, 8.027, -1.419], [4.013, 4.013, -1.419], [0.0, 4.013, -1.419], [-4.013, 12.04, -1.419], [-8.027, 12.04, -1.419], [-4.013, 6.02, 0.0], [-4.013, 10.033, 0.0], [0.0, 2.007, 0.0], [0.0, 6.02, 0.0], [-8.027, 10.033, 0.0], [-8.027, 14.047, 0.0], [2.007, 6.02, 1.419], [-2.007, 6.02, 1.419], [-6.02, 14.047, 1.419], [2.007, 2.007, 1.419], [-2.007, 10.033, 1.419], [-6.02, 10.033, 1.419], [-2.007, 4.013, 2.838], [-2.007, 8.027, 2.838], [-10.033, 12.04, 2.838], [2.007, 4.013, 2.838], [-6.02, 8.027, 2.838], [-6.02, 12.04, 2.838], [4.013, 4.013, 4.257], [0.0, 4.013, 4.257], [-4.013, 12.04, 4.257], [-8.027, 12.04, 4.257], [0.0, 8.027, 4.257], [-4.013, 8.027, 4.257], [0.094, 2.018, 5.716], [0.113, 6.052, 5.664], [-8.008, 9.946, 5.727], [-7.944, 14.071, 5.629], [-4.155, 6.017, 5.656], [-4.183, 10.036, 5.746], [-9.853, 14.166, 7.099], [-2.001, 6.001, 6.889], [-6.024, 13.87, 7.124], [-1.879, 2.118, 7.19], [-2.208, 10.077, 7.174], [-6.122, 9.962, 7.377], [-9.406, 11.963, 8.223], [-2.004, 7.905, 8.541], [-6.718, 11.977, 8.753], [-4.061, 5.857, 8.803], [-1.623, 4.312, 8.671], [2.457, 4.053, 9.01], [-6.075, 7.997, 8.996], [0.42, 2.194, 9.206], [0.481, 6.287, 9.334], [-11.188, 11.634, 9.914], [-3.542, 8.108, 10.651], [-7.718, 8.612, 10.845], [-8.567, 11.492, 10.982], [-0.878, 7.976, 11.052], [-9.209, 14.228, 11.152], [-1.414, 2.521, 11.218], [-6.46, 13.384, 11.235], [-5.244, 10.172, 11.594], [-2.244, 5.315, 11.222], [-5.765, 6.624, 11.677], [1.021, 4.037, 11.996], [0.307, 0.729, 12.276], [-2.936, 7.963, 13.441], [-7.796, 8.736, 13.553], [-6.756, 11.656, 13.623], [-9.994, 11.001, 13.732], [-8.939, 13.95, 13.789], [-4.02, 5.043, 13.648], [-1.787, 2.829, 13.782], [-0.659, 5.723, 13.725], [0.401, 0.607, 15.541], [-5.66, 6.624, 15.367], [0.977, 4.067, 15.454], [-5.088, 10.048, 15.327], [-6.355, 13.336, 16.157], [-0.346, 7.39, 16.1], [-8.362, 11.341, 16.199], [-2.348, 5.361, 16.146], [-1.508, 2.515, 16.62], [-7.534, 8.482, 16.482], [-9.18, 14.2, 16.657], [-3.206, 8.189, 16.416], [-0.124, 5.209, 18.122], [-6.169, 11.15, 18.17], [-10.552, 11.513, 18.247], [-4.526, 5.503, 18.212], [2.678, 4.359, 18.696], [-3.338, 10.306, 18.572], [0.651, 2.357, 18.635], [-5.34, 8.312, 18.576], [-8.066, 13.039, 19.471], [-2.067, 7.056, 19.178], [-2.601, 3.734, 19.318], [-8.614, 9.587, 19.345]]}, "structure_relaxed_in_r2scan": {"lattice_angstrom": [[4.013, 4.013, 0.0], [-12.04, 12.04, 0.0], [-1.78, 0.364, 36.817]], "species": ["Sc", "Sn", "Sn", "Sn", "Sn", "Sc", "Sc", "Sc", "Ge", "Ge", "Ge", "Sc", "Ge", "Sc", "Sc", "Sc", "Ge", "Sc", "Sc", "Ge", "Ge", "Ge", "Sc", "Ge", "Ge", "Ge", "Ge", "Ge", "Ge", "Ge", "Ge", "Ge", "Ge", "Ge", "Ge", "Ge", "Ge", "Ge", "Ge", "Ge", "Ge", "Ge", "Ge", "Ge", "Ge", "Ge", "Ge", "Ge", "Ge", "Ge", "Ge", "Ge", "Ge", "Ge", "Ge", "Ge", "Ge", "Ge", "Ge", "Ge", "Ge", "Ge", "Ge", "Ge", "Ge", "Ge", "Ge", "Ge", "Ge", "Ge", "Ge", "Ge", "Ge", "Ge", "Ge", "Ge", "Ge", "Ge", "Ge", "Ge", "Ge", "Ge", "Ge", "Ge", "Ge", "Ge", "Ge", "Ge", "Ge", "Ge", "Ge", "Ge", "Ge", "Ge", "Ge", "Ge", "Ge", "Ge", "Ge", "Ge", "Ge", "Ge", "Ge", "Ge", "Ge", "Ge", "Ge", "Ge", "Ge", "Sc", "Ge", "Ge", "Ge", "Sc", "Sc", "Ge", "Ge", "Ge", "Sc", "Ge", "Ge", "Ge", "Sc", "Sc", "Sc", "Sc", "Sc", "Sc", "Sc", "Sc", "Sn", "Sn", "Sc", "Sn", "Sc", "Sn", "Sc", "Sc", "Sc", "Sc", "Sc", "Sc", "Sc", "Sc", "Sn", "Sn", "Sn", "Sn", "Sn", "Sn", "Sn", "Sn", "Sc", "Sc", "Sc", "Sc", "Sc", "Sc", "Sc", "Sc"], "cartesian_positions_angstrom": [[2.024, 4.589, -15.928], [-5.168, 7.517, -15.815], [-8.072, 14.347, -15.73], [-1.87, 8.233, -15.814], [0.746, 1.838, -15.729], [-3.973, 10.412, -15.839], [-9.229, 11.583, -15.708], [-3.081, 5.288, -15.651], [-6.618, 10.926, -15.294], [-0.453, 5.194, -15.283], [-8.444, 9.027, -15.233], [-11.866, 12.13, -13.536], [-3.455, 7.559, -13.561], [-6.614, 13.021, -13.442], [-1.137, 3.124, -13.437], [-5.733, 9.351, -13.267], [1.216, 4.768, -13.221], [-1.895, 9.875, -13.13], [2.141, 2.118, -13.002], [-4.046, 11.7, -13.014], [-9.174, 11.603, -12.957], [-3.304, 4.852, -12.81], [-0.827, 6.48, -12.642], [-8.154, 9.867, -11.52], [-7.928, 14.742, -11.232], [0.037, 1.455, -11.208], [-3.958, 9.121, -11.183], [-3.965, 6.521, -10.929], [1.784, 6.116, -10.249], [-1.705, 6.064, -9.976], [-6.048, 9.967, -10.016], [2.053, 2.073, -9.93], [-5.995, 14.054, -9.876], [-2.075, 9.938, -9.806], [-1.975, 4.01, -8.623], [1.93, 4.153, -8.622], [-6.068, 11.998, -8.538], [-9.961, 12.097, -8.496], [-6.111, 8.011, -8.499], [-1.909, 7.942, -8.409], [3.982, 4.067, -7.184], [-0.016, 4.029, -7.125], [-4.018, 8.008, -7.119], [-3.908, 4.037, -7.068], [-8.015, 12.049, -7.044], [-4.073, 12.022, -7.074], [-8.038, 10.026, -5.665], [-8.024, 14.104, -5.698], [-4.011, 6.03, -5.662], [-4.022, 10.006, -5.678], [0.004, 2.023, -5.697], [0.009, 6.024, -5.682], [-2.007, 10.033, -4.257], [-6.02, 10.033, -4.257], [2.007, 6.02, -4.257], [-2.007, 6.02, -4.257], [-6.02, 14.047, -4.257], [2.007, 2.007, -4.257], [-6.02, 8.027, -2.838], [-6.02, 12.04, -2.838], [-2.007, 4.013, -2.838], [-2.007, 8.027, -2.838], [-10.033, 12.04, -2.838], [2.007, 4.013, -2.838], [0.0, 8.027, -1.419], [-4.013, 8.027, -1.419], [4.013, 4.013, -1.419], [0.0, 4.013, -1.419], [-4.013, 12.04, -1.419], [-8.027, 12.04, -1.419], [-4.013, 6.02, 0.0], [-4.013, 10.033, 0.0], [0.0, 2.007, 0.0], [0.0, 6.02, 0.0], [-8.027, 10.033, 0.0], [-8.027, 14.047, 0.0], [2.007, 6.02, 1.419], [-2.007, 6.02, 1.419], [-6.02, 14.047, 1.419], [2.007, 2.007, 1.419], [-2.007, 10.033, 1.419], [-6.02, 10.033, 1.419], [-2.007, 4.013, 2.838], [-2.007, 8.027, 2.838], [-10.033, 12.04, 2.838], [2.007, 4.013, 2.838], [-6.02, 8.027, 2.838], [-6.02, 12.04, 2.838], [4.013, 4.013, 4.257], [0.0, 4.013, 4.257], [-4.013, 12.04, 4.257], [-8.027, 12.04, 4.257], [0.0, 8.027, 4.257], [-4.013, 8.027, 4.257], [0.068, 2.024, 5.716], [0.099, 6.051, 5.65], [-8.022, 9.946, 5.724], [-7.948, 14.071, 5.619], [-4.141, 6.025, 5.652], [-4.184, 10.038, 5.735], [-9.864, 14.188, 7.078], [-1.997, 5.985, 6.919], [-6.04, 13.907, 7.121], [-1.9, 2.146, 7.21], [-2.196, 10.083, 7.163], [-6.13, 9.984, 7.364], [-9.408, 11.999, 8.213], [-1.948, 7.927, 8.53], [-6.767, 12.028, 8.716], [-4.033, 5.867, 8.794], [-1.593, 4.312, 8.726], [2.454, 4.048, 9.028], [-6.067, 8.004, 8.976], [0.485, 2.146, 9.212], [0.505, 6.27, 9.393], [-11.202, 11.579, 9.931], [-3.456, 8.072, 10.625], [-7.74, 8.618, 10.789], [-8.621, 11.497, 10.941], [-0.816, 8.031, 11.085], [-9.212, 14.174, 11.152], [-1.375, 2.491, 11.187], [-6.449, 13.337, 11.278], [-5.18, 10.129, 11.711], [-2.228, 5.298, 11.262], [-5.73, 6.712, 11.691], [1.053, 4.028, 12.001], [0.322, 0.727, 12.308], [-2.935, 7.977, 13.446], [-7.777, 8.705, 13.527], [-6.811, 11.661, 13.615], [-9.948, 10.97, 13.712], [-8.934, 13.963, 13.808], [-4.015, 5.052, 13.642], [-1.789, 2.802, 13.776], [-0.666, 5.721, 13.709], [0.404, 0.582, 15.55], [-5.664, 6.629, 15.367], [0.996, 4.037, 15.431], [-5.104, 10.054, 15.333], [-6.36, 13.332, 16.128], [-0.36, 7.391, 16.054], [-8.369, 11.333, 16.183], [-2.342, 5.349, 16.126], [-1.528, 2.515, 16.635], [-7.562, 8.488, 16.497], [-9.165, 14.176, 16.698], [-3.202, 8.171, 16.438], [-0.104, 5.192, 18.054], [-6.164, 11.158, 18.108], [-10.552, 11.516, 18.214], [-4.532, 5.513, 18.152], [2.684, 4.348, 18.698], [-3.332, 10.282, 18.565], [0.639, 2.359, 18.628], [-5.372, 8.32, 18.552], [-8.074, 13.042, 19.429], [-2.057, 7.03, 19.141], [-2.576, 3.716, 19.223], [-8.598, 9.589, 19.284]]}}, {"contact_face": "(10-10)", "contact_strains_percent": [-1.2, -4.7], "area_angstrom2": 96.6, "formula": "Ge101Sc43Sn16", "electron_barrier_eV": 0.21, "hole_barrier_eV": 0.45, "interface_energy_J_per_m2": -0.13, "rough_electron_barriers_at_the_semiconductors_upper_and_lower_faces_from_the_field_in_its_middle_eV": [0.27, 0.15], "k_mesh": [4, 2, 1], "largest_force_eV_per_angstrom": 0.113, "relaxation_settled": true, "thickest_mixed_layer_angstrom": 2.6, "contact_atoms": 59, "contact_atoms_over_3.6_angstrom_from_the_semiconductors": 32, "structure_from_the_learned_potential": {"lattice_angstrom": [[8.027, 0.0, 0.0], [0.0, 12.04, 0.0], [1.481, 4.884, 36.958]], "species": ["Sc", "Sn", "Sc", "Sc", "Sn", "Sc", "Sn", "Sn", "Sc", "Sc", "Sc", "Sc", "Sc", "Sc", "Ge", "Sc", "Ge", "Ge", "Ge", "Sc", "Ge", "Ge", "Ge", "Ge", "Sc", "Ge", "Ge", "Ge", "Sc", "Ge", "Ge", "Ge", "Ge", "Ge", "Ge", "Ge", "Ge", "Ge", "Ge", "Ge", "Ge", "Ge", "Ge", "Ge", "Ge", "Ge", "Ge", "Ge", "Ge", "Ge", "Ge", "Ge", "Ge", "Ge", "Ge", "Ge", "Ge", "Ge", "Ge", "Ge", "Ge", "Ge", "Ge", "Ge", "Ge", "Ge", "Ge", "Ge", "Ge", "Ge", "Ge", "Ge", "Ge", "Ge", "Ge", "Ge", "Ge", "Ge", "Ge", "Ge", "Ge", "Ge", "Ge", "Ge", "Ge", "Ge", "Ge", "Ge", "Ge", "Ge", "Ge", "Ge", "Ge", "Ge", "Ge", "Ge", "Ge", "Ge", "Ge", "Ge", "Ge", "Ge", "Ge", "Ge", "Ge", "Ge", "Ge", "Ge", "Ge", "Ge", "Sc", "Ge", "Ge", "Ge", "Ge", "Ge", "Sc", "Ge", "Ge", "Ge", "Ge", "Sc", "Sc", "Sc", "Sc", "Sc", "Sc", "Sc", "Sc", "Sn", "Sn", "Sn", "Sc", "Sn", "Sc", "Sc", "Sc", "Sc", "Sc", "Sc", "Sc", "Sc", "Sc", "Sc", "Sn", "Sn", "Sn", "Sn", "Sn", "Sn", "Sn", "Sn", "Sc", "Sc", "Sc", "Sc", "Sc", "Sc", "Sc", "Sc"], "cartesian_positions_angstrom": [[2.012, 8.371, -14.858], [5.002, 8.327, -14.812], [6.31, 5.364, -14.746], [1.973, 2.351, -14.731], [3.297, 11.46, -14.759], [6.321, 11.386, -14.761], [3.353, 5.321, -14.701], [4.939, 2.4, -14.661], [7.276, 8.393, -13.063], [1.144, 5.444, -12.91], [7.141, 2.301, -12.863], [1.128, 11.282, -12.834], [4.059, 9.85, -12.467], [4.206, 6.857, -12.231], [1.784, 8.258, -12.25], [4.128, 0.867, -12.134], [1.662, 2.433, -12.083], [6.631, 5.312, -12.093], [6.633, 11.387, -12.12], [4.134, 3.875, -11.868], [5.797, 8.631, -10.766], [2.168, 5.953, -10.347], [2.228, 10.211, -10.364], [6.099, 2.051, -10.29], [0.143, 3.949, -10.177], [4.903, 10.937, -10.222], [5.478, 5.765, -9.904], [2.707, 2.072, -9.888], [7.667, 10.142, -9.612], [2.054, 8.035, -8.886], [2.069, 0.044, -8.613], [2.266, 4.112, -8.518], [5.929, 3.825, -8.509], [5.954, 0.287, -8.524], [5.97, 7.767, -8.491], [0.087, 7.985, -7.252], [0.037, -0.021, -7.169], [0.066, 3.991, -7.165], [3.914, 8.073, -7.189], [3.984, 0.047, -7.051], [4.08, 4.03, -6.932], [3.998, 1.997, -5.606], [4.01, 6.117, -5.666], [4.016, 10.038, -5.695], [0.007, 1.99, -5.716], [0.015, 6.017, -5.728], [0.003, 9.988, -5.735], [6.02, 10.033, -4.257], [6.02, 2.007, -4.257], [6.02, 6.02, -4.257], [2.007, 10.033, -4.257], [2.007, 2.007, -4.257], [2.007, 6.02, -4.257], [6.02, 12.04, -2.838], [6.02, 4.013, -2.838], [6.02, 8.027, -2.838], [2.007, 12.04, -2.838], [2.007, 4.013, -2.838], [2.007, 8.027, -2.838], [0.0, 8.027, -1.419], [0.0, 0.0, -1.419], [0.0, 4.013, -1.419], [4.013, 8.027, -1.419], [4.013, 0.0, -1.419], [4.013, 4.013, -1.419], [0.0, 10.033, 0.0], [0.0, 2.007, 0.0], [0.0, 6.02, 0.0], [4.013, 10.033, 0.0], [4.013, 2.007, 0.0], [4.013, 6.02, 0.0], [2.007, 6.02, 1.419], [2.007, 10.033, 1.419], [2.007, 2.007, 1.419], [6.02, 6.02, 1.419], [6.02, 10.033, 1.419], [6.02, 2.007, 1.419], [2.007, 8.027, 2.838], [2.007, 12.04, 2.838], [2.007, 4.013, 2.838], [6.02, 8.027, 2.838], [6.02, 12.04, 2.838], [6.02, 4.013, 2.838], [4.013, 4.013, 4.257], [4.013, 8.027, 4.257], [4.013, 0.0, 4.257], [8.027, 4.013, 4.257], [8.027, 8.027, 4.257], [8.027, 0.0, 4.257], [4.008, 6.0, 5.689], [4.038, 10.035, 5.693], [3.936, 2.035, 5.662], [8.052, 6.022, 5.694], [8.148, 10.031, 5.726], [7.959, 1.995, 5.659], [5.934, 1.893, 7.068], [1.919, 2.13, 7.063], [6.078, 9.953, 7.057], [6.02, 5.969, 7.104], [2.019, 6.069, 7.144], [2.122, 10.097, 7.268], [5.987, 11.92, 8.507], [6.089, 3.83, 8.543], [2.152, 0.239, 8.57], [5.708, 8.032, 8.544], [1.79, 4.087, 8.594], [2.015, 8.012, 8.668], [0.022, 0.312, 9.722], [3.869, 3.546, 9.815], [7.861, 7.981, 9.839], [5.701, 5.95, 10.206], [-0.045, 4.088, 10.322], [3.36, 1.203, 10.525], [3.406, 7.605, 10.659], [7.799, 10.206, 10.858], [5.248, 11.533, 10.868], [1.569, 5.781, 12.025], [7.334, 1.4, 11.992], [3.818, 9.845, 12.021], [4.091, 4.377, 12.135], [7.16, 7.154, 12.208], [1.608, 11.746, 12.207], [1.736, 2.77, 12.238], [1.42, 8.72, 12.404], [6.682, 4.22, 12.89], [4.786, 1.344, 12.967], [4.639, 7.223, 13.043], [6.382, 10.288, 13.128], [7.52, 1.243, 14.711], [0.831, 4.28, 14.717], [2.476, 1.205, 14.718], [2.394, 7.178, 14.776], [3.709, 10.213, 14.777], [0.738, 10.293, 14.797], [3.806, 4.238, 14.777], [7.463, 7.229, 14.835], [4.66, 1.21, 16.502], [4.615, 7.231, 16.561], [6.636, 4.226, 16.509], [6.595, 10.252, 16.585], [1.622, 2.734, 17.168], [1.595, 8.74, 17.216], [1.605, 5.731, 17.253], [1.616, 11.764, 17.22], [4.077, 4.232, 17.693], [4.038, 10.234, 17.708], [7.199, 1.236, 17.669], [7.182, 7.241, 17.731], [0.042, 4.227, 19.262], [0.057, 10.249, 19.286], [3.197, 1.237, 19.212], [3.163, 7.245, 19.3], [5.628, 5.75, 19.77], [5.621, 11.743, 19.722], [5.632, 2.734, 19.763], [5.627, 8.742, 19.776], [2.598, 4.242, 20.404], [2.616, 10.233, 20.456], [0.639, 1.214, 20.362], [0.601, 7.255, 20.471]]}, "structure_relaxed_in_r2scan": {"lattice_angstrom": [[8.027, 0.0, 0.0], [0.0, 12.04, 0.0], [1.482, 4.889, 36.941]], "species": ["Sc", "Sn", "Sc", "Sc", "Sn", "Sc", "Sn", "Sn", "Sc", "Sc", "Sc", "Sc", "Sc", "Sc", "Ge", "Sc", "Ge", "Ge", "Ge", "Sc", "Ge", "Ge", "Ge", "Ge", "Sc", "Ge", "Ge", "Ge", "Sc", "Ge", "Ge", "Ge", "Ge", "Ge", "Ge", "Ge", "Ge", "Ge", "Ge", "Ge", "Ge", "Ge", "Ge", "Ge", "Ge", "Ge", "Ge", "Ge", "Ge", "Ge", "Ge", "Ge", "Ge", "Ge", "Ge", "Ge", "Ge", "Ge", "Ge", "Ge", "Ge", "Ge", "Ge", "Ge", "Ge", "Ge", "Ge", "Ge", "Ge", "Ge", "Ge", "Ge", "Ge", "Ge", "Ge", "Ge", "Ge", "Ge", "Ge", "Ge", "Ge", "Ge", "Ge", "Ge", "Ge", "Ge", "Ge", "Ge", "Ge", "Ge", "Ge", "Ge", "Ge", "Ge", "Ge", "Ge", "Ge", "Ge", "Ge", "Ge", "Ge", "Ge", "Ge", "Ge", "Ge", "Ge", "Ge", "Ge", "Ge", "Ge", "Sc", "Ge", "Ge", "Ge", "Ge", "Ge", "Sc", "Ge", "Ge", "Ge", "Ge", "Sc", "Sc", "Sc", "Sc", "Sc", "Sc", "Sc", "Sc", "Sn", "Sn", "Sn", "Sc", "Sn", "Sc", "Sc", "Sc", "Sc", "Sc", "Sc", "Sc", "Sc", "Sc", "Sc", "Sn", "Sn", "Sn", "Sn", "Sn", "Sn", "Sn", "Sn", "Sc", "Sc", "Sc", "Sc", "Sc", "Sc", "Sc", "Sc"], "cartesian_positions_angstrom": [[1.994, 8.359, -14.864], [5.002, 8.309, -14.793], [6.331, 5.364, -14.747], [1.945, 2.343, -14.724], [3.303, 11.462, -14.741], [6.334, 11.378, -14.758], [3.371, 5.296, -14.705], [4.922, 2.4, -14.65], [7.275, 8.409, -13.041], [1.164, 5.428, -12.938], [7.098, 2.268, -12.834], [1.117, 11.249, -12.869], [4.054, 9.837, -12.458], [4.224, 6.839, -12.229], [1.805, 8.201, -12.272], [4.084, 0.858, -12.116], [1.643, 2.462, -12.083], [6.621, 5.296, -12.097], [6.62, 11.429, -12.14], [4.118, 3.865, -11.802], [5.794, 8.605, -10.728], [2.033, 6.059, -10.432], [2.178, 10.186, -10.44], [6.158, 2.027, -10.271], [0.136, 3.981, -10.19], [4.99, 10.96, -10.254], [5.517, 5.757, -9.902], [2.639, 2.114, -9.869], [7.652, 10.132, -9.629], [2.067, 8.071, -8.881], [2.099, 0.017, -8.639], [2.226, 4.163, -8.5], [5.924, 3.809, -8.492], [5.939, 0.296, -8.503], [6.015, 7.73, -8.473], [0.124, 7.993, -7.221], [0.058, -0.015, -7.164], [0.052, 3.998, -7.146], [3.939, 8.063, -7.198], [3.971, 0.064, -7.037], [4.061, 4.04, -6.934], [3.999, 2.013, -5.604], [4.013, 6.118, -5.66], [4.02, 10.039, -5.7], [0.005, 2.0, -5.713], [0.011, 6.015, -5.714], [0.001, 9.996, -5.724], [6.02, 10.033, -4.257], [6.02, 2.007, -4.257], [6.02, 6.02, -4.257], [2.007, 10.033, -4.257], [2.007, 2.007, -4.257], [2.007, 6.02, -4.257], [6.02, 12.04, -2.838], [6.02, 4.013, -2.838], [6.02, 8.027, -2.838], [2.007, 12.04, -2.838], [2.007, 4.013, -2.838], [2.007, 8.027, -2.838], [0.0, 8.027, -1.419], [0.0, 0.0, -1.419], [0.0, 4.013, -1.419], [4.013, 8.027, -1.419], [4.013, 0.0, -1.419], [4.013, 4.013, -1.419], [0.0, 10.033, 0.0], [0.0, 2.007, 0.0], [0.0, 6.02, 0.0], [4.013, 10.033, 0.0], [4.013, 2.007, 0.0], [4.013, 6.02, 0.0], [2.007, 6.02, 1.419], [2.007, 10.033, 1.419], [2.007, 2.007, 1.419], [6.02, 6.02, 1.419], [6.02, 10.033, 1.419], [6.02, 2.007, 1.419], [2.007, 8.027, 2.838], [2.007, 12.04, 2.838], [2.007, 4.013, 2.838], [6.02, 8.027, 2.838], [6.02, 12.04, 2.838], [6.02, 4.013, 2.838], [4.013, 4.013, 4.257], [4.013, 8.027, 4.257], [4.013, 0.0, 4.257], [8.027, 4.013, 4.257], [8.027, 8.027, 4.257], [8.027, 0.0, 4.257], [4.026, 6.0, 5.681], [4.037, 10.037, 5.695], [3.936, 2.034, 5.657], [8.049, 6.018, 5.698], [8.14, 10.034, 5.724], [7.953, 1.993, 5.659], [5.925, 1.875, 7.07], [1.916, 2.142, 7.052], [6.08, 9.958, 7.053], [6.028, 5.956, 7.107], [2.035, 6.073, 7.115], [2.116, 10.093, 7.27], [5.97, 11.906, 8.518], [6.122, 3.816, 8.522], [2.098, 0.249, 8.554], [5.707, 8.031, 8.504], [1.85, 4.105, 8.576], [2.014, 7.999, 8.66], [-0.01, 0.296, 9.745], [3.912, 3.515, 9.829], [7.866, 7.977, 9.845], [5.721, 5.974, 10.181], [-0.001, 4.151, 10.281], [3.31, 1.207, 10.489], [3.431, 7.64, 10.661], [7.794, 10.19, 10.851], [5.174, 11.548, 10.859], [1.557, 5.8, 12.015], [7.354, 1.369, 12.024], [3.796, 9.846, 12.005], [4.093, 4.406, 12.129], [7.143, 7.142, 12.215], [1.589, 11.734, 12.205], [1.736, 2.782, 12.236], [1.388, 8.722, 12.432], [6.735, 4.202, 12.845], [4.775, 1.374, 12.919], [4.614, 7.237, 13.026], [6.386, 10.325, 13.102], [7.525, 1.258, 14.699], [0.847, 4.281, 14.702], [2.482, 1.194, 14.699], [2.386, 7.173, 14.774], [3.709, 10.2, 14.78], [0.739, 10.304, 14.793], [3.826, 4.218, 14.779], [7.452, 7.241, 14.831], [4.657, 1.197, 16.487], [4.604, 7.244, 16.557], [6.65, 4.222, 16.498], [6.602, 10.24, 16.578], [1.621, 2.73, 17.148], [1.591, 8.733, 17.21], [1.612, 5.721, 17.239], [1.618, 11.761, 17.203], [4.09, 4.217, 17.688], [4.044, 10.229, 17.704], [7.192, 1.237, 17.664], [7.175, 7.232, 17.726], [0.048, 4.216, 19.248], [0.066, 10.246, 19.276], [3.197, 1.235, 19.192], [3.155, 7.244, 19.289], [5.625, 5.74, 19.78], [5.626, 11.743, 19.73], [5.635, 2.732, 19.789], [5.632, 8.734, 19.777], [2.608, 4.237, 20.402], [2.63, 10.245, 20.448], [0.638, 1.218, 20.36], [0.588, 7.235, 20.476]]}}], "notes_on_the_results": {"notes": ["at electron barriers under 0.28 eV the Fermi level is inside r²SCAN's own conduction band, whose electrons may hold the barrier up", "at hole barriers under 0.02 eV the Fermi level is inside r²SCAN's own valence band, whose holes may hold the barrier up", "in all of its cells the two crystals have mixed, so the interface isn't abrupt: the barrier there is that of the mixed layer found, and not of the contact's own crystal and face, and the interface energy includes the heat of that reaction, as far as this thin cell and short search let it go", "the search could add or remove atoms at the chemical potentials given, as if from a reservoir, and the interface energy includes what that gained; had the two crystals been their only source, with pure elements left over, the same cells would give 0.64 J/m², or less if those elements reacted in turn"]}, "run_times": ["structure search with the learned potential PET-MAD, 2 runs (160 atoms): 891 to 989 s each on 16 vCPUs (AMD EPYC).", "r²SCAN relaxation in our DFT code, 2 runs (160 atoms): 206 to 218 s each on 16 vCPUs (AMD EPYC).", "r²SCAN single point in our DFT code (160 atoms): 494 s on 60 vCPUs (Intel Xeon).", "r²SCAN single point in our DFT code (160 atoms): 117 s on 60 vCPUs (Intel Xeon)."]}